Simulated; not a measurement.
{"formula": "Hf4NiCu", "space_group": "P4/mmm", "property": "orbital make-up of the electronic states", "method": {"name": "r²SCAN, with Löwdin's projections of the states", "program": "our DFT code", "known_error": "In our tests on 61 crystals, our DFT code and VASP agreed within 0.05 eV on a centre and 1 point on a share nine times in ten, but another choice of orbitals often changes a share by 10 to 60% of itself, and typically moves a centre by 0.1 eV, or by 0.3 for an early metal's d and 0.7 for a metal's p."}, "notes": ["Our DFT code projects the states on free atoms' orbitals, made orthogonal by Löwdin's method, and our own script averages over energy, so counts and shares are approximate.", "A shell's centre is the mean energy of the middle 80% of its filled states, over all its element's atoms, and its marks are the means around their 10% and 90% points. Its count includes its share of the bonds, so a formally empty shell has one too.", "Energies are from the Fermi level, and states are counted down to −12 eV, or −17 for Hf 5d. A shell may have gaps between its marks, so its centre is a mean and needn't be a level. Weight in a distant band can pull a mark far out, and the centre too.", "Densities of states are of both spins, and are converged to about 5%, except beside narrow peaks and in dips. Those at the Fermi level are averaged over about 0.1 eV, so beside a steep edge they take in its tail.", "The rest of the states lies in shells that aren't named, such as most elements' outer s, or in no orbital, as between the atoms. Most metals' empty p shells aren't projected on, so their neighbours' counts and shares take in part of that weight.", "These states are calculated without spin–orbit coupling, which would split Hf 5d."], "caution": "The crystal's structure or ground state is in some doubt; see the notes after the results.", "values": {"filled_shells": {"Hf 5d": {"electrons_per_atom": 3.1, "centre_eV": -1.85, "lower_mark_eV": -4.1, "upper_mark_eV": -0.4}, "Ni 3d": {"electrons_per_atom": 8.8, "centre_eV": -2.29, "lower_mark_eV": -3.3, "upper_mark_eV": -1.0}, "Cu 3d": {"electrons_per_atom": 9.6, "centre_eV": -3.43, "lower_mark_eV": -4.0, "upper_mark_eV": -2.5}}, "states_at_the_fermi_level_per_eV_per_atom": 0.62, "mean_states_per_eV_per_atom_in_ranges_from_the_fermi_level": {"−1.5 to 0 eV": 1.0, "−0.3 to 0 eV": 0.68, "0 to 0.3 eV": 0.6, "0 to 1.5 eV": 0.68}, "shares_at_the_fermi_level_percent": {"Hf 5d": 61, "Ni 3d": 18, "Cu 3d": 3, "the rest": 18}, "states_at_the_fermi_level_per_eV_per_atom_of_its_element": {"Hf 5d": 0.57, "Ni 3d": 0.67, "Cu 3d": 0.1}}, "structure": {"cell": {"a": 3.167, "c": 10.85}, "sites": [["Hf", "2g", 0, 0, 0.3399], ["Hf", "2h", 0.5, 0.5, 0.1485], ["Ni", "1a", 0, 0, 0], ["Cu", "1d", 0.5, 0.5, 0.5]], "relaxed_in": "r²SCAN", "starting_structure": "a calculated one from the Alexandria database"}, "ground_state": {"method": "r²SCAN", "program": "our DFT code", "energy_above_hull_meV_per_atom": 26, "magnetic_order": "antiferromagnetic", "kind_of_order_is_decided_in_this_method": false}, "notes_on_the_results": {"notes": ["Within 1.5 eV of the Fermi level the density of states, per eV and atom and averaged over about 0.1 eV, is highest (1.89) at −0.75 eV. It stays above half of that from −1.18 to −0.53 eV. Within 1.5 eV of the Fermi level it is lowest (0.43) at +1.40 eV.", "The remaining notes are on the crystal's structure and ground state.", "The magnetic order is undecided, since the lowest states are too close to rank with confidence. Only some starts reach its moments, and DFT often gives such a metal moments that the real one lacks, so this one's may not be real."]}, "run_times": {"this_property": ["Our DFT code, r²SCAN single point with density of states (12 atoms, 256 k-points, 1,350-point k-mesh for the density of states, spin-polarised): 67 s on 16 vCPUs (Intel Xeon)."]}}